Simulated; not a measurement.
{"material": "amorphous SiO₂/largely crystalline HfO₂ with an oxide layer of 75% Y and 25% Eu", "family": "dipole layers between amorphous silica and largely crystalline hafnia", "design": {"dopant": "Y", "codopant": "Eu", "share": 25}, "added_cations_1e14_per_cm2": {"Eu": 1.81, "Y": 5.44}, "method": "Learned potentials made this structure. NEP89 quenched the two films, and PET-MAD relaxed them, and then, with every mass set to 25 u, melted the middle of the stack at 5000 K, held it at 3200 K for 4.5 ps, cooled it to 1400 K in 9 ps and then to 100 K, and relaxed it. r²SCAN in VASP at 420 eV (PAW, Γ point, dipole correction) then relaxed it for up to 12 steps, towards 0.12 eV/Å. Atoms tagged 0 stayed where the potentials put them, and those tagged 2 moved as one body. A threshold shift is the vacuum step of a blank, which is the same stack with a layer of HfO₂, less this stack's. The learned potential is poor for open 4f shells, so it melted Y in place of Eu, and only the DFT relaxation tells the two apart. There Eu is trivalent, with its 4f electrons held in the core, so their levels are left out of the gap. Our DFT code has no PAW file of Eu, Gd or Yb with 4f in the core, so VASP calculated these cells. The undoped ones are our DFT code's.", "check_against_measurements": "This method missed its check: for six elements, differences between mean shifts were 0.32 V off, where 0.25 was allowed and predicting no change gives 0.44. That supports a large change's direction, and not its size. The other quantities are unchecked. No measured shift was compared for Eu. Measured with Y alone, in other stacks: −0.14 V for 0.1 nm of its oxide, and −0.22 V for 0.7 nm (Zheng et al., IEEE Transactions on Electron Devices, 2022).", "limits": "There is no silicon channel, gate metal or fixed charge, and the layer was put at the interface by hand. The potentials have no explicit long-range electrostatics. PET-MAD's energies favour large dipoles more than r²SCAN's do, so it probably exaggerates differences between layers. The slab's free faces can set its gap. The melt's height is fixed by an assumed volume for each oxide, which the added thickness mostly repeats.", "note": "This is one small glass. Its step scatters from glass to glass by 0.6 to 1.2 V, depending on the layer, so only the mean of many is a prediction. A state's shares are of its weight inside VASP's PAW spheres, and another division would give other shares.", "zero_of_the_shifts": "The blank only adds HfO₂ to HfO₂, which should shift nothing, yet its vacuum step lies 0.26 ± 0.05 V from that of the stack with no layer, for an unknown cause. So the zero of these shifts is unsure by about that much, and those from the blank were mostly more negative than the measured ones.", "threshold_shift_of_all_cells_V": {"mean": -0.601, "standard_error": 0.073, "cells": 128, "mean_from_the_stack_with_no_layer": -0.336}, "r2SCAN": {"vacuum_step_hafnia_less_silica_eV": -1.19, "slab_gap_eV": 3.866, "highest_filled_state_shares": {"Si": 0.01, "O": 0.93, "Hf": 0.0, "Y": 0.01, "Eu": 0.04}, "lowest_empty_state_shares": {"Si": 0.0, "O": 0.18, "Hf": 0.81, "Y": 0.01, "Eu": 0.0}, "threshold_shift_V": -0.605, "largest_force_left_eV_per_angstrom": 0.111, "dopants": {"Eu": {"effective_coordination_number": 4.9, "oxygen_bond_angstrom": 2.266, "share_of_its_oxygens_on_Si": 0.78, "share_of_its_oxygens_on_Hf": 0.33}, "Y": {"effective_coordination_number": 5.06, "oxygen_bond_angstrom": 2.25, "share_of_its_oxygens_on_Si": 0.35, "share_of_its_oxygens_on_Hf": 0.73}}, "Si_O_Si_bridges": 40, "oxygens_on_one_Si": 15, "O_O_bonds": 0}, "structure_from_the_learned_potentials": {"cell_angstrom": [10.5, 10.5, 29.0], "elements": "Si O O Si O O Si O O O O O O O O O O O Si Si O Si O O O O Si Si O O Si O O Si Si O Si O Si Si O O O O Si Si O O O O O O O Si Si O O O Si Si Si O O Si O O O Si O O O Si O O O O Hf O O O O Hf O O O O Hf O O O O O O Hf O Hf O O Hf O O O O Hf Hf Hf Hf Hf O Hf Hf Hf Hf O Hf Hf Hf O Hf O O O O Hf O Hf O O O O O O O O O O Hf O O Hf O Hf O O O Y Y Y Y O O Eu Y O O Y O O Eu O O O O O", "tags": "00100110100011011001000010011011101100100111100001101101110010010111010111121121111211222212122221221222112121112122112211122111221212221122211211111111111111111111", "positions_angstrom": [[9.808, 4.388, 6.009], [6.827, 3.411, 7.802], [6.507, 7.023, 12.085], [0.954, 9.727, 6.456], [6.502, 7.398, 5.46], [5.074, 6.915, 9.807], [3.735, 4.85, 12.532], [2.878, 5.903, 8.365], [8.367, 7.757, 9.776], [0.759, 0.532, 5.47], [5.803, 4.938, 6.012], [9.678, 7.114, 7.464], [4.264, 8.496, 11.687], [2.877, 1.864, 11.725], [9.866, 4.404, 7.623], [3.152, 8.442, 9.171], [8.716, 1.848, 11.848], [4.779, 7.23, 7.297], [6.358, 0.833, 6.444], [9.09, 9.114, 10.414], [8.28, 4.0, 5.614], [10.03, 7.358, 5.901], [0.396, 3.266, 5.516], [7.738, 0.859, 7.343], [5.034, 3.881, 12.779], [0.888, 8.255, 5.775], [6.811, 3.658, 6.206], [5.691, 7.912, 11.032], [2.173, 9.919, 11.146], [4.859, 0.7, 7.16], [0.085, 4.39, 9.081], [3.381, 6.211, 16.052], [5.752, 1.187, 13.254], [3.263, 0.778, 7.594], [5.72, 3.053, 8.905], [1.629, 3.805, 9.12], [3.914, 7.117, 8.64], [10.159, 9.804, 7.478], [5.296, 2.652, 13.858], [6.037, 6.415, 6.655], [4.265, 3.652, 8.621], [2.06, 7.226, 11.174], [6.084, 2.133, 10.067], [0.221, 5.888, 9.68], [3.196, 6.986, 14.571], [0.844, 1.93, 6.321], [7.196, 6.24, 7.814], [6.655, 10.052, 5.463], [10.175, 5.834, 5.334], [0.605, 1.386, 10.55], [2.81, 0.493, 16.428], [2.39, 1.992, 6.884], [0.11, 8.509, 10.316], [2.182, 0.965, 10.608], [7.415, 8.677, 5.857], [10.28, 6.65, 12.213], [9.665, 3.497, 10.042], [3.044, 0.975, 9.194], [9.21, 0.554, 7.99], [8.287, 7.394, 8.232], [3.042, 4.559, 9.334], [6.299, 2.237, 5.599], [8.869, 8.301, 5.213], [0.484, 6.995, 10.812], [10.222, 1.77, 7.521], [3.462, 4.834, 10.888], [6.346, 3.123, 14.979], [2.93, 8.552, 10.794], [7.6, 8.695, 7.5], [8.863, 0.01, 9.508], [2.43, 9.941, 7.124], [10.046, 2.464, 11.263], [4.309, 4.231, 18.023], [8.391, 4.267, 17.667], [6.083, 4.246, 20.193], [6.194, 8.997, 23.776], [6.142, 0.256, 18.102], [2.752, 4.698, 20.144], [2.695, 9.0, 23.778], [4.735, 1.579, 18.687], [8.763, 4.711, 14.343], [2.895, 5.484, 17.905], [8.872, 9.516, 11.948], [4.44, 6.594, 21.773], [1.066, 4.578, 18.162], [0.348, 3.246, 12.442], [4.438, 2.597, 23.35], [9.692, 6.558, 23.734], [0.942, 9.319, 21.964], [2.692, 3.745, 23.787], [0.796, 2.664, 15.148], [6.189, 1.304, 23.72], [8.96, 7.642, 14.306], [2.692, 10.434, 22.244], [0.934, 1.349, 21.765], [6.194, 10.435, 22.248], [4.438, 1.344, 21.764], [5.797, 10.152, 16.226], [9.693, 10.439, 22.25], [9.694, 9.002, 23.782], [9.75, 4.826, 20.126], [4.443, 9.317, 21.958], [7.942, 1.348, 21.768], [4.444, 7.851, 23.354], [9.413, 0.63, 18.438], [8.945, 8.013, 16.285], [0.939, 2.597, 23.354], [2.863, 0.479, 18.486], [6.187, 3.745, 23.777], [0.972, 3.447, 19.926], [7.901, 8.523, 19.768], [0.791, 0.738, 15.881], [7.945, 7.851, 23.355], [2.452, 2.219, 19.465], [6.19, 5.185, 22.253], [2.691, 5.186, 22.26], [4.356, 3.315, 19.757], [9.009, 7.325, 18.586], [0.943, 7.853, 23.359], [9.69, 1.306, 23.725], [4.398, 9.486, 18.207], [3.481, 7.122, 18.756], [6.225, 9.939, 20.115], [9.692, 5.188, 22.261], [7.945, 6.597, 21.772], [1.934, 2.35, 13.48], [9.377, 9.963, 20.111], [9.404, 1.339, 16.501], [7.943, 4.071, 21.967], [7.946, 9.32, 21.962], [2.882, 9.862, 20.163], [2.692, 6.558, 23.731], [6.149, 7.622, 19.136], [2.688, 1.303, 23.715], [0.941, 4.072, 21.972], [6.195, 6.555, 23.725], [9.754, 5.555, 18.125], [1.505, 0.325, 13.96], [4.437, 4.068, 21.962], [7.94, 2.599, 23.354], [9.689, 3.748, 23.787], [4.446, 8.424, 19.945], [7.045, 7.216, 15.996], [0.938, 6.6, 21.777], [7.981, 9.543, 17.915], [8.341, 3.126, 15.748], [7.971, 3.329, 19.736], [5.181, 7.858, 16.841], [0.281, 5.285, 13.867], [7.535, 1.648, 18.442], [9.953, 2.264, 19.481], [7.018, 0.647, 11.495], [0.05, 8.833, 13.436], [1.645, 7.199, 14.194], [3.801, 2.248, 14.436], [7.307, 6.31, 13.906], [0.862, 0.302, 17.988], [4.077, 6.22, 13.39], [4.22, 0.036, 14.781], [4.037, 8.342, 14.918], [2.398, 4.393, 13.321], [6.409, 9.287, 10.59], [10.247, 9.446, 15.605], [10.179, 6.424, 16.39]]}, "structure_after_r2SCAN": {"cell_angstrom": [10.5, 10.5, 29.0], "elements": "Si O O Si O O Si O O O O O O O O O O O Si Si O Si O O O O Si Si O O Si O O Si Si O Si O Si Si O O O O Si Si O O O O O O O Si Si O O O Si Si Si O O Si O O O Si O O O Si O O O O Hf O O O O Hf O O O O Hf O O O O O O Hf O Hf O O Hf O O O O Hf Hf Hf Hf Hf O Hf Hf Hf Hf O Hf Hf Hf O Hf O O O O Hf O Hf O O O O O O O O O O Hf O O Hf O Hf O O O Y Y Y Y O O Eu Y O O Y O O Eu O O O O O", "tags": "00100110100011011001000010011011101100100111100001101101110010010111010111121121111211222212122221221222112121112122112211122111221212221122211211111111111111111111", "positions_angstrom": [[9.808, 4.388, 6.009], [6.827, 3.411, 7.802], [6.469, 7.034, 12.04], [0.954, 9.727, 6.456], [6.502, 7.398, 5.46], [5.029, 6.87, 9.826], [3.605, 4.809, 12.449], [2.878, 5.903, 8.365], [8.372, 7.72, 9.777], [0.759, 0.532, 5.47], [5.803, 4.938, 6.012], [9.678, 7.114, 7.464], [4.26, 8.565, 11.659], [2.818, 1.878, 11.725], [9.866, 4.404, 7.623], [3.178, 8.465, 9.144], [8.702, 1.831, 11.847], [4.779, 7.23, 7.297], [6.358, 0.833, 6.444], [9.061, 9.102, 10.378], [8.28, 4.0, 5.614], [10.03, 7.358, 5.901], [0.396, 3.266, 5.516], [7.738, 0.859, 7.343], [4.917, 3.863, 12.682], [0.888, 8.255, 5.775], [6.811, 3.658, 6.206], [5.662, 7.91, 10.989], [2.148, 9.939, 11.103], [4.859, 0.7, 7.16], [0.076, 4.377, 9.063], [3.21, 6.052, 15.823], [5.632, 1.201, 13.177], [3.263, 0.778, 7.594], [5.724, 3.087, 8.91], [1.601, 3.76, 9.035], [3.914, 7.117, 8.64], [10.159, 9.804, 7.478], [5.156, 2.656, 13.783], [6.037, 6.415, 6.655], [4.265, 3.652, 8.621], [2.054, 7.258, 11.125], [6.088, 2.177, 10.077], [0.267, 5.883, 9.614], [3.053, 6.904, 14.4], [0.844, 1.93, 6.321], [7.196, 6.24, 7.814], [6.655, 10.052, 5.463], [10.175, 5.834, 5.334], [0.572, 1.401, 10.494], [2.63, 0.357, 16.188], [2.39, 1.992, 6.884], [0.094, 8.527, 10.281], [2.15, 0.986, 10.585], [7.415, 8.677, 5.857], [10.232, 6.629, 12.092], [9.624, 3.51, 10.018], [3.043, 0.992, 9.192], [9.21, 0.554, 7.99], [8.287, 7.394, 8.232], [2.997, 4.532, 9.274], [6.299, 2.237, 5.599], [8.869, 8.301, 5.213], [0.489, 7.0, 10.738], [10.222, 1.77, 7.521], [3.32, 4.797, 10.834], [6.232, 3.189, 14.843], [2.92, 8.584, 10.76], [7.6, 8.695, 7.5], [8.844, 0.002, 9.495], [2.43, 9.941, 7.124], [10.007, 2.463, 11.22], [4.07, 4.039, 17.709], [8.245, 4.102, 17.354], [5.852, 4.088, 19.872], [5.962, 8.793, 23.433], [5.947, 0.105, 17.81], [2.524, 4.532, 19.819], [2.464, 8.796, 23.435], [4.539, 1.414, 18.412], [8.664, 4.576, 14.131], [2.68, 5.307, 17.641], [8.798, 9.494, 11.905], [4.208, 6.39, 21.431], [0.859, 4.382, 17.851], [0.313, 3.263, 12.375], [4.206, 2.392, 23.007], [9.46, 6.354, 23.392], [0.71, 9.115, 21.622], [2.46, 3.541, 23.444], [0.624, 2.558, 15.074], [5.958, 1.1, 23.378], [8.852, 7.448, 14.136], [2.46, 10.23, 21.901], [0.702, 1.144, 21.422], [5.962, 10.231, 21.905], [4.206, 1.14, 21.421], [5.653, 10.06, 15.946], [9.461, 10.234, 21.908], [9.462, 8.798, 23.44], [9.543, 4.66, 19.808], [4.211, 9.113, 21.616], [7.71, 1.144, 21.426], [4.212, 7.646, 23.011], [9.204, 0.457, 18.176], [8.794, 7.859, 16.085], [0.708, 2.392, 23.012], [2.685, 0.318, 18.209], [5.955, 3.541, 23.434], [0.756, 3.258, 19.596], [7.689, 8.34, 19.462], [0.616, 0.598, 15.693], [7.713, 7.647, 23.012], [2.255, 2.051, 19.189], [5.958, 4.981, 21.911], [2.459, 4.982, 21.917], [4.134, 3.142, 19.437], [8.816, 7.156, 18.283], [0.711, 7.648, 23.017], [9.458, 1.102, 23.382], [4.216, 9.326, 17.91], [3.312, 6.942, 18.462], [6.011, 9.748, 19.808], [9.46, 4.984, 21.918], [7.714, 6.392, 21.43], [1.816, 2.356, 13.451], [9.177, 9.756, 19.807], [9.204, 1.128, 16.248], [7.711, 3.866, 21.625], [7.714, 9.115, 21.619], [2.657, 9.655, 19.844], [2.46, 6.353, 23.388], [5.953, 7.443, 18.849], [2.456, 1.099, 23.373], [0.709, 3.868, 21.63], [5.963, 6.351, 23.382], [9.58, 5.39, 17.842], [1.336, 0.292, 13.78], [4.206, 3.864, 21.62], [7.708, 2.395, 23.012], [9.458, 3.543, 23.444], [4.234, 8.261, 19.633], [6.91, 7.06, 15.801], [0.706, 6.395, 21.434], [7.77, 9.369, 17.641], [8.262, 2.946, 15.456], [7.747, 3.188, 19.386], [5.022, 7.657, 16.629], [0.134, 5.312, 13.8], [7.347, 1.464, 18.174], [9.726, 2.094, 19.206], [6.961, 0.618, 11.461], [-0.066, 8.745, 13.307], [1.517, 7.186, 14.043], [3.674, 2.258, 14.375], [7.155, 6.099, 13.785], [0.674, 0.196, 17.766], [3.96, 6.216, 13.202], [4.051, -0.072, 14.478], [3.897, 8.229, 14.783], [2.3, 4.386, 13.313], [6.382, 9.24, 10.448], [10.104, 9.287, 15.451], [10.08, 6.272, 16.138]]}, "run_times": ["melt and quench of 2 cells with the learned potential PET-MAD, 64 runs (164 atoms): 2,312 to 5,777 s each on 4 vCPUs (AMD EPYC, Intel Xeon).", "r²SCAN relaxation in VASP, 128 runs (164 atoms): 1,114 to 4,416 s each on 16 vCPUs (AMD EPYC, Intel Xeon).", "HSE06 single point in VASP, 4 runs (164 atoms): 1,417 to 2,151 s each on 16 vCPUs (AMD EPYC)."]}